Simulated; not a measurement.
{"formula": "PmDyV2O8", "space_group": "I-4m2", "property": "relaxed structure and formation energy", "method": {"name": "r²SCAN", "program": "our DFT code", "known_error": "On compounds of trivalent lanthanides with 4f in the core in our tests, it missed measured volumes by 1.5% and five formation enthalpies by 0.1 eV per atom on average. Its competing phases and elements may have used any of our builds. Put on one zero, their energies agreed within 0.13 meV per atom in nine of ten, but about one magnetic run in fifty ended in another state."}, "notes": ["A learned potential took the relaxation's first steps, and DFT finished it. No distortion of lower symmetry was looked for, except any that an order of spins or orbitals brings, so the crystal may be unstable against one.", "The hull is built from a list of measured and predicted phases of these elements, in the same method. Most of those were relaxed by a learned potential and then loosely by DFT, which in a few left the potential's cell as it was.", "The density takes Pm's mass number as 145.", "A label such as V1 counts that element's sites, in the structure's order.", "Our list of phases has no other structure of this formula, so none was compared.", "Pm and Dy are calculated as trivalent, with their 4f electrons held in the core, so those moments and levels are left out. Their PAW files are pslibrary's, regenerated with an added f projector that was set by agreement with VASP.", "Holding 4f in the core leaves false steps in formation energy from one lanthanide to the next. In our tests against measurement, and relative to La₂O₃, the sesquioxides in plain r²SCAN are bound too weakly by 0.4 eV for each Pr, 0.25 for Nd and 0.1 for Sm, and too strongly by up to 0.1 for Tb to Er and 0.2 for Tm. Gd's and Lu's, with 4f in the valence, are 0.15 and 0.2 too weak on that scale. The steps are smaller in alloys. The energy above the hull mostly cancels these steps. A frozen 4f shell overstates the lanthanides' contraction. In our r²SCAN tests against measured cells, insulators' volumes were typically 2% too large with Pr or Nd and 1 to 2% too small with Dy to Tm, against 0.5% too large with Y, La or Lu.", "Promethium has no stable isotope, so this crystal is radioactive.", "The gap in r²SCAN is usually too narrow, but the 4f levels that are left out, above all Pr's and Tb's, can really lie inside a wide gap, and make the real one narrower still."], "structure": {"cell": {"a": 7.221, "c": 6.333}, "sites": [["Pm", "2a", 0, 0, 0], ["Dy", "2c", 0, 0.5, 0.25], ["V", "2b", 0, 0, 0.5], ["V", "2d", 0, 0.5, 0.75], ["O", "8i", 0.1847, 0, 0.669], ["O", "8i", 0.3207, 0, 0.0747]], "relaxed_in": "r²SCAN", "before_relaxation": {"source": "a calculated one from the Alexandria database", "space_group": "I-4m2", "cell": {"a": 7.301, "c": 6.408}, "sites": [["Pm", "2a", 0, 0, 0], ["Dy", "2c", 0, 0.5, 0.25], ["V", "2b", 0, 0, 0.5], ["V", "2d", 0, 0.5, 0.75], ["O", "8i", 0.1853, 0, 0.6715], ["O", "8i", 0.3195, 0, 0.073]]}}, "values": {"formation_energy_eV_per_atom": -3.286, "energy_above_hull_meV_per_atom": 5, "band_gap_eV": 3.35, "gap_is_direct": true, "least_direct_gap_eV": 3.35, "density_g_per_cm3": 5.4, "volume_Å3_per_atom": 13.76, "magnetic_order_without_4f_moments": "none", "dimensions_of_bonding": 3, "is_polar": false, "nearest_neighbours_Å": {"V–O": 1.71, "Dy–O": 2.33, "Pm–O": 2.36}, "neighbours": {"Pm": "8 O (4 at 2.36 and 4 at 2.48 Å)", "Dy": "8 O (4 at 2.33 and 4 at 2.43 Å) [distorted DyO₈ triangular dodecahedron]", "V1": "4 O at 1.71 Å [VO₄ tetrahedron, angles 103 to 113°]", "V2": "4 O at 1.71 Å [VO₄ tetrahedron, angles 99 to 115°]", "O1": "1 V at 1.71 Å, 1 Dy at 2.33 Å and 1 Pm at 2.48 Å", "O2": "1 V at 1.71 Å, 1 Pm at 2.36 Å and 1 Dy at 2.43 Å"}, "shortest_distances_of_other_pairs_Å": {"Pm–V": 3.17, "Dy–V": 3.17, "Pm–Dy": 3.94, "V–V": 3.94}, "lowest_mixture_of_other_formulas": [{"formula": "DyVO4", "space_group": "I4_1/amd", "share_of_atoms": 0.5, "formation_energy_eV_per_atom": -3.316, "structure_is_from": "the Materials Project"}, {"formula": "PmVO4", "space_group": "I4_1/amd", "share_of_atoms": 0.5, "formation_energy_eV_per_atom": -3.267, "structure_is_by_analogy": true}], "energy_above_that_mixture_meV_per_atom": 5}, "notes_on_the_results": {"notes": ["Through its 8 O, Pm shares edges with 4 Dy and 2 V, and corners with 4 V. Through its 8 O, Dy shares edges with 4 Pm and 2 V, and corners with 4 V. Through its 4 O, V1 shares edges with 2 Pm, and corners with 4 Dy. Through its 4 O, V2 shares edges with 2 Dy, and corners with 4 Pm.", "The formation energy is relative to double hcp Pm, hcp Dy (taken without spin, though weak 5d moments would lower that metal by about 20 meV per atom in r²SCAN with 4f frozen), bcc V and O₂ molecules.", "No moments survive from a start with parallel spins.", "The band gap is direct, at Γ."]}, "run_times": {"relaxation_and_ground_state": ["The learned potential PET-OMat, first guess at the structure, which DFT may not use (12 atoms): 11 s on 4 vCPUs (AMD EPYC).", "Our DFT code, r²SCAN single point, 2 runs (12 atoms): 22 s (6×6×6 k-mesh) and 23 s (4×4×4 k-mesh, spin-polarised) on 4 vCPUs (Intel Xeon).", "Our DFT code, r²SCAN relaxation (12 atoms, 4×4×4 k-mesh, 6 steps): 22 s on 4 vCPUs (Intel Xeon).", "Our DFT code, r²SCAN single point with band energies, 3 runs (12 atoms, 4×4×4 k-mesh): from 10 s (bands at 10 k-points) to 25 s (bands at 60 k-points) on 4 vCPUs (Intel Xeon), summing to 48 s.", "Together these used 8.4 vCPU-minutes."]}}